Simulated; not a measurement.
{"material": "amorphous Hf₅₂La₃₇Al₁₁ oxide", "nominal_atomic_percent": {"Al": 3.99, "Hf": 18.84, "La": 13.41, "O": 63.77}, "how_its_cells_were_made": "The learned potential PET-MAD-S 1.6 cooled 6 melts of about 101 atoms (starting temperature 4200 to 4500 K) at 93 to 98 K/ps, with its pressure corrected to DFT's, to 45% of their starting temperature, and then to 300 K in a few ps. VASP, in r²SCAN+rVV10 without spin, then relaxed each glass's atoms and volume at 0 K. Springs kept the hot anions from pairing. So fast a quench leaves more disorder than a real glass has, and the composition may really crystallise or unmix.", "cell": "Number 2 of 6. One cell's values scatter about the glass's.", "atoms_in_the_cell": {"Al": 4, "Hf": 19, "La": 14, "O": 65}, "structure": {"method": "A learned potential's quench, last relaxed in r²SCAN+rVV10 by our DFT code.", "cubic_cell_side_angstrom": 11.289, "positions_angstrom": {"Al": [[4.34, 10.53, 11.24], [5.34, 9.84, 4.26], [9.6, 10.23, 0.22], [10.47, 2.56, 8.13]], "Hf": [[2.55, 8.44, 2.16], [6.74, 0.72, 1.33], [7.8, 7.87, 3.99], [6.27, 3.6, 7.34], [1.85, 0.35, 8.8], [3.88, 2.57, 1.76], [4.01, 1.72, 5.74], [5.05, 7.04, 6.33], [3.09, 6.05, 3.95], [0.85, 2.91, 10.91], [9.23, 7.26, 10.14], [9.55, 4.27, 5.14], [2.94, 5.57, 0.65], [8.37, 6.78, 6.98], [0.82, 6.78, 5.91], [11.12, 1.48, 5.63], [1.63, 3.18, 3.8], [7.75, 0.71, 9.32], [6.51, 8.78, 0.88]], "La": [[9.74, 2.06, 2.45], [7.52, 0.58, 5.38], [10.93, 6.02, 1.9], [2.65, 9.64, 5.56], [6.34, 4.26, 3.74], [4.64, 2.2, 9.75], [5.45, 9.86, 8.19], [10.56, 9.53, 3.85], [2.33, 8.12, 9.63], [1.41, 0.16, 1.47], [10.1, 9.89, 7.64], [5.75, 6.39, 9.52], [1.99, 4.1, 7.56], [8.64, 3.88, 10.36]], "O": [[2.99, 7.28, 5.65], [3.48, 6.14, 10.16], [8.25, 5.8, 8.89], [0.08, 1.06, 7.7], [5.11, 9.05, 5.86], [5.43, 10.43, 1.51], [10.26, 8.64, 11.14], [7.74, 10.73, 7.69], [10.86, 3.36, 6.6], [6.0, 2.65, 5.43], [5.32, 5.39, 7.44], [3.54, 2.19, 3.79], [5.07, 0.16, 4.94], [7.43, 7.74, 10.7], [10.36, 2.93, 0.48], [9.55, 7.65, 3.02], [0.47, 1.34, 3.73], [11.09, 4.02, 3.56], [6.67, 7.47, 2.33], [1.72, 2.44, 1.64], [6.25, 1.58, 7.98], [9.32, 2.21, 4.97], [1.79, 4.93, 5.13], [6.02, 0.08, 10.32], [9.74, 7.74, 8.24], [4.17, 3.06, 7.27], [0.9, 0.81, 10.57], [0.51, 8.73, 5.83], [3.79, 6.78, 2.13], [2.82, 9.73, 0.65], [1.33, 7.13, 3.51], [3.53, 10.85, 9.59], [1.2, 4.73, 0.36], [7.06, 9.74, 3.99], [1.47, 9.83, 3.23], [4.08, 3.87, 0.27], [7.94, 10.2, 0.89], [7.8, 1.76, 11.26], [9.35, 10.93, 9.89], [7.82, 0.91, 2.98], [10.06, 11.08, 5.55], [3.91, 1.0, 0.58], [6.3, 3.89, 9.4], [8.52, 4.48, 3.41], [4.1, 7.94, 8.07], [4.77, 5.57, 4.8], [9.62, 5.76, 0.07], [8.82, 2.29, 8.53], [10.2, 6.05, 5.82], [8.87, 8.43, 5.71], [1.32, 6.36, 7.73], [3.12, 0.28, 6.97], [1.15, 9.83, 8.44], [11.15, 3.63, 9.28], [3.96, 9.09, 3.52], [2.33, 2.5, 9.3], [6.68, 7.71, 7.68], [7.94, 4.5, 6.37], [5.02, 8.82, 10.72], [6.96, 6.65, 5.28], [5.86, 2.5, 2.04], [2.93, 4.43, 2.69], [10.42, 11.0, 1.61], [1.87, 2.32, 5.71], [1.63, 7.26, 0.73]]}}, "density": {"method": "The volume that VASP's r²SCAN+rVV10 gave after the learned potential's quench.", "known_error": "It was 4% from the measured density (root mean square) in 45 oxide glasses and dense films.", "g_per_cm3": 7.48}, "thermal_conductivity": {"method": "Calculated by the harmonic theory of Allen and Feldman, in r²SCAN+rVV10 without spin, by our plane-wave PAW DFT code. That relaxed the cell's atoms again at its volume, to 0.003 eV/Å, and found its force constants by perturbation theory, at 500 eV and Γ. They were interpolated to 4×4×4 wavevectors, with the long-ranged forces of the Born charges. A mode's diffusivity sums its couplings to the others by the heat flux, and we gave that sum's delta function a Gaussian's standard deviation of 1 meV, which is four spacings of the lower half of the modes. The modes have Bose–Einstein statistics, and the structure is frozen at every temperature. Anharmonicity, the long free paths of sound waves, any electrons' heat and a film's interfaces are left out.", "known_error": "It usually reads low, and it failed its check on films. For about 55 bulk oxide glasses at room temperature, it gave a median 0.8 of the measured value, and 0.65 to 1.1 for eight in ten. About a quarter of those were measured as diffusivities, which we multiplied by our own heat capacities. For 19 oxide and nitride films the median was 0.8 too, but that range was 0.5 to 1.6, and it predicted the changes between one laboratory's films no better than assuming none. In–Zn and In–Ga–Zn oxides read 0.45 to 0.75, and no oxide of Hf or Zr could be checked. Other temperatures are nearly unchecked, and the cold values can be much lower still, as Si₃N₄'s was at 100 K.", "at_300_k_w_per_m_k": 0.76, "along_x_y_and_z_at_300_k_w_per_m_k": [0.75, 0.791, 0.74], "by_temperature_w_per_m_k": {"100 K": 0.397, "150 K": 0.536, "200 K": 0.638, "250 K": 0.71, "300 K": 0.76, "400 K": 0.822, "500 K": 0.855, "600 K": 0.875}}, "dielectric_response": {"method": "Perturbation theory in r²SCAN+rVV10 by our DFT code, on a shifted 2×2×2 mesh, with the ions' part from the harmonic modes at Γ. One soft mode can dominate that part in a cell.", "known_error": "These weren't themselves checked against measurements. In 356 oxide cells both constants were a median 2% above those of a method in VASP, whose static constant erred by about 25% against measured oxides. That one was 1.6 to 1.8 times too high for five of nine films with much La or Zr, and only 0.4 to 0.6 of the four highest measured constants, those of Nb₂O₅, SrTa₂O₆, LaLuO₃ and a bismuth borate.", "electronic_dielectric_constant": 4.08, "static_dielectric_constant": 23.7, "mean_born_charges_e": {"Al": 2.95, "Hf": 4.7, "La": 4.19, "O": -2.46}}, "run_times": ["r²SCAN+rVV10 relaxation, perturbation theory with a field and Allen–Feldman sums in our DFT code (102 atoms): 802 s on 16 vCPUs (AMD EPYC)."]}